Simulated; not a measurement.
{"formula": "V12Ga3P", "space_group": "Pmmm", "property": "electric field gradients and quadrupole couplings", "method": {"name": "r²SCAN", "program": "dft", "known_error": "In our tests on 74 crystals, none a known magnet or with a U, 83 quadrupole couplings lay typically 10% from the measured ones, but small ones can be far off, and in four salts with nearly degenerate d orbitals Fe's Mössbauer splittings were mostly 1.6 to 3 times too large."}, "notes": ["The gradients are for atoms at rest. Vzz is the tensor's principal value of largest size. A coupling is the size of eQVzz/h, for the isotope's tabulated quadrupole moment Q (Stone, IAEA, INDC(NDS)-0833, 2021). A site's number counts its element's sites in the structure's order.", "The gradients are those of the magnetic state, whose order, uneven filling of the orbitals or slight distortion can give a site a gradient or an asymmetry that the structure's symmetry forbids. Where it makes a site's atoms differ, the largest is given. An NQR line leaves out the hyperfine field of that order, which would split it.", "The remaining notes are on the crystal's structure and ground state.", "r²SCAN can give a metal moments that are too large, or that the real one lacks, and can choose the wrong order."], "caution": "Some of these results are doubtful; see the notes after them.", "values": {"sites": {"V1": {"Vzz_1e21_V_per_m2": 2.12, "asymmetry": 0.6, "isotope": "51V", "quadrupole_coupling_size_MHz": 2.66, "highest_NQR_line_MHz": 0.549}, "V2": {"Vzz_1e21_V_per_m2": -2.38, "asymmetry": 0.17, "isotope": "51V", "quadrupole_coupling_size_MHz": 2.99, "highest_NQR_line_MHz": 0.64}, "V3": {"Vzz_1e21_V_per_m2": 0.69, "asymmetry": 0.14, "isotope": "51V", "quadrupole_coupling_size_MHz": 0.862, "highest_NQR_line_MHz": 0.184}, "V4": {"Vzz_1e21_V_per_m2": -1.43, "asymmetry": 0.39, "isotope": "51V", "quadrupole_coupling_size_MHz": 1.8, "highest_NQR_line_MHz": 0.38}, "V5": {"Vzz_1e21_V_per_m2": -1.66, "asymmetry": 0.87, "isotope": "51V", "quadrupole_coupling_size_MHz": 2.09, "highest_NQR_line_MHz": 0.411}, "Ga1": {"Vzz_1e21_V_per_m2": 2.37, "asymmetry": 0.58, "Vzz_axis": "at 76° to its shortest bond (to V)", "isotope": "69Ga", "quadrupole_coupling_size_MHz": 9.82, "highest_NQR_line_MHz": 5.18}, "Ga2": {"Vzz_1e21_V_per_m2": 0.77, "asymmetry": 0.01, "Vzz_axis": "towards a neighbouring V", "isotope": "69Ga", "quadrupole_coupling_size_MHz": 3.18, "highest_NQR_line_MHz": 1.59}, "P": {"Vzz_1e21_V_per_m2": -1.23, "asymmetry": 0.37}}}, "structure": {"cell": {"a": 4.727, "b": 4.729, "c": 9.521}, "sites": [["V", "2i", 0.249, 0, 0], ["V", "2j", 0.2592, 0, 0.5], ["V", "2r", 0, 0.5, 0.1257], ["V", "2r", 0, 0.5, 0.3782], ["V", "4v", 0.5, 0.2551, 0.2611], ["Ga", "1f", 0.5, 0.5, 0], ["Ga", "2q", 0, 0, 0.2529], ["P", "1h", 0.5, 0.5, 0.5]], "relaxed_in": "r²SCAN", "starting_structure": "a calculated one from the Alexandria database"}, "ground_state": {"method": "r²SCAN", "program": "dft", "energy_above_hull_meV_per_atom": 46, "magnetic_order": "antiferromagnetic", "kind_of_order_is_decided_in_this_method": false}, "notes_on_the_results": {"notes": ["By Löwdin's projections, Ga1's p orbital along the axis of Vzz holds 0.98 electrons, and the two across it 0.99 each on average; Ga2's p orbital along the axis of Vzz holds 0.99 electrons, and the two across it 0.99 each on average. These counts move charge from anions to cations, so they compare only between sites with like neighbours, and to about 0.03 electron. In our tests an imbalance of under 0.2 electron followed the gradient poorly.", "At V1, V2, V3, V4, V5 and P, a coarser mesh of k-points may change the gradient by up to a quarter, or by 0.04 × 10²¹ V/m² where it is small.", "Where the asymmetry is near 1, Vzz's sign and axis say little.", "The remaining notes are on the crystal's structure and ground state.", "The magnetic order is undecided, since the lowest states are too close to rank with confidence.", "In its magnetic order, a distortion strains the crystal by up to 0.4% and shifts atoms by up to 0.07 Å, which is averaged out in the structure that is given."]}, "run_times": {"this_property": ["r²SCAN single point with electric field gradients, 2 runs (16 atoms, spin-polarised): 4.0 min (448 k-points) and 6.0 min (900 k-points) on 16 vCPUs (AMD EPYC).", "r²SCAN single point (16 atoms, 512 k-points, spin-polarised): 4.6 min on 16 vCPUs (AMD EPYC).", "Together these used 3.9 vCPU-hours."]}}